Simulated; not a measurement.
{"formula": "VP", "space_group": "I4_1md", "property": "band gap", "method": {"name": "HSE06, without phonons or spin–orbit coupling", "program": "dft", "known_error": "In our tests HSE06 closed several narrow gaps, of up to 0.3 eV, and an optical one of 0.75 eV. A zero can also be false where the real crystal has a lower symmetry."}, "caution": "The crystal's structure or ground state is in some doubt; see the notes after the results.", "structure": {"cell": {"a": 3.154, "c": 10.592}, "sites": [["V", "4a", 0, 0, 0], ["P", "4a", 0, 0, 0.4178]], "relaxed_in": "r²SCAN", "starting_structure": "a calculated one from the Open Quantum Materials Database"}, "values": {"band_gap_eV": 0.0}, "ground_state": {"method": "r²SCAN", "program": "dft", "energy_above_hull_meV_per_atom": 28, "band_gap_eV": 0.0, "magnetic_order": "none"}, "notes_on_the_results": {"notes": ["The valence and conduction bands overlap, by at least 0.12 eV.", "The remaining notes are on the crystal's structure and ground state.", "The crystal lies 28 meV per atom above another structure of this formula, a measured one (COD 1539250) in space group P6_3/mmc.", "The ground state's bands, in r²SCAN, touch or overlap only slightly, and that functional can close a real gap."]}, "run_times": {"this_property": ["HSE06 single point with band energies (4 atoms, 432 k-points, bands at 13 k-points): 10 s on 16 vCPUs (AMD EPYC)."]}}